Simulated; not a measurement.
{"formula": "Hg2GeSe", "space_group": "Pmn2_1", "property": "electric field gradients and quadrupole couplings", "method": {"name": "r²SCAN+rVV10", "program": "dft", "known_error": "These runs use's own PAW data, which differ from the ground state's."}, "notes": ["The gradients are for atoms at rest. Vzz is the tensor's principal value of largest size. A coupling is the size of eQVzz/h, for the isotope's tabulated quadrupole moment Q (Stone, IAEA, INDC(NDS)-0833, 2021). A site's number counts its element's sites in the structure's order.", "Spin–orbit coupling is left out, which can move the gradients at and beside Hg. In our tests it moved some heavy elements' by next to nothing, and Bi's in Bi₂Se₃ by over half."], "caution": "Some of these results are doubtful; see the notes after them.", "values": {"sites": {"Hg1": {"Vzz_1e21_V_per_m2": 9.71, "asymmetry": 0.72, "Vzz_axis": "along b (towards a neighbouring Hg)", "isotope": "201Hg", "quadrupole_coupling_size_MHz": 90.9, "highest_NQR_line_MHz": 49.2}, "Hg2": {"Vzz_1e21_V_per_m2": 3.58, "asymmetry": 0.93, "Vzz_axis": "along a", "isotope": "201Hg", "quadrupole_coupling_size_MHz": 33.5, "highest_NQR_line_MHz": 19.0}, "Ge": {"Vzz_1e21_V_per_m2": -5.31, "asymmetry": 0.11, "isotope": "73Ge", "quadrupole_coupling_size_MHz": 25.2, "highest_NQR_line_MHz": 4.19}, "Se": {"Vzz_1e21_V_per_m2": -7.57, "asymmetry": 0.23}}}, "structure": {"cell": {"a": 3.783, "b": 11.922, "c": 4.417}, "sites": [["Hg", "2a", 0, 0.108, -0.0014], ["Hg", "2a", 0, 0.8507, 0], ["Ge", "2a", 0, 0.6113, 0.9465], ["Se", "2a", 0, 0.3923, 1.0578]], "relaxed_in": "r²SCAN+rVV10", "starting_structure": "a calculated one from the Alexandria database"}, "ground_state": {"method": "r²SCAN+rVV10", "program": "dft", "energy_above_hull_meV_per_atom": 42, "magnetic_order": "none"}, "notes_on_the_results": {"notes": ["At Hg2, a coarser mesh of k-points changes the gradient by 5%.", "At Ge and Se, a coarser mesh of k-points may change the gradient by up to a quarter, or by 0.04 × 10²¹ V/m² where it is small.", "We haven't compared a gradient at Hg1 and Hg2 with measurement, so the known error doesn't cover it.", "Where the asymmetry is near 1, Vzz's sign and axis say little.", "The remaining notes are on the crystal's structure and ground state.", "The crystal's relaxation moved far from the starting structure."]}, "run_times": {"this_property": ["r²SCAN+rVV10 single point with electric field gradients (8 atoms, 1,950 k-points): 2.5 min on 4 vCPUs (Intel Xeon).", "r²SCAN+rVV10 single point with electric field gradients on a coarser k-mesh as a check (8 atoms, 936 k-points): 3.0 min on 4 vCPUs (Intel Xeon).", "Together these used 22 vCPU-minutes."]}}